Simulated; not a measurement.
{"formula": "Mg14MnFeO16", "space_group": "P4/mmm", "property": "magnetic ground state among collinear orders", "method": {"name": "r²SCAN+U (U = 1.7 eV on Mn and 2.5 eV on Fe)", "program": "dft", "known_error": "On oxides and halides with a U in our tests, it told rightly whether a magnet has a net moment or is an antiferromagnet in 158 of 184, missed measured ordered moments by 0.3 μB on average, and gave an order to 10 of 11 that really have none. Its competing phases and elements may have used any of our builds. Put on one zero, their energies agreed within 0.13 meV per atom in nine of ten, but about one magnetic run in fifty ended in another state."}, "notes": ["The moments are spins alone, and a site's is that within a sphere whose radius is about 0.4 of its atom's shortest bond.", "A label such as O5 counts that element's sites, in the structure's order.", "In our tests on oxides, the gap in r²SCAN with a U missed measured ones by 0.5 eV on average, and was about as often too wide as too narrow."], "caution": "Some of these results are doubtful; see the notes after them.", "values": {"magnetic_order": "antiferromagnetic", "kind_of_order_is_decided_in_this_method": true, "net_moment_μB_per_formula_unit": 0.0, "site_moments_μB": {"Mn": [4.14, -4.14], "Fe": [3.43, -3.43], "O5": [0.04, -0.04], "O6": [0.03, -0.03]}, "list_of_orders": [{"order": "the ground state's order (spins opposed in all of the Mn–Mn pairs at 4.22 Å, all of the Fe–Fe pairs at 4.22 Å and all of the Fe–Mn pairs at 6.00 Å)", "energy_meV_per_magnetic_atom": -31}, {"order": "spins opposed in all of the Mn–Mn pairs at 4.22 Å, all of the Fe–Fe pairs at 4.22 Å and half of the Fe–Mn pairs at 6.00 Å", "energy_meV_per_magnetic_atom": -31}, {"order": "spins opposed in all of the Mn–Mn pairs at 4.22 Å, all of the Fe–Fe pairs at 4.22 Å and none of the Fe–Mn pairs at 6.00 Å", "energy_meV_per_magnetic_atom": -31}, {"order": "Fe opposed to Mn (spins opposed in none of the Mn–Mn pairs at 4.22 Å, none of the Fe–Fe pairs at 4.22 Å and all of the Fe–Mn pairs at 6.00 Å)", "energy_meV_per_magnetic_atom": -0.9}, {"order": "parallel spins", "energy_meV_per_magnetic_atom": 0}]}, "structure": {"cell": {"a": 8.483, "c": 4.219}, "sites": [["Mg", "2e", 0, 0.5, 0.5], ["Mg", "4k", 0.2512, 0.2512, 0.5], ["Mg", "4l", 0.2519, 0, 0], ["Mg", "4n", 0.2475, 0.5, 0], ["Mn", "1b", 0, 0, 0.5], ["Fe", "1d", 0.5, 0.5, 0.5], ["O", "1a", 0, 0, 0], ["O", "1c", 0.5, 0.5, 0], ["O", "2f", 0, 0.5, 0], ["O", "4j", 0.2503, 0.2503, 0], ["O", "4m", 0.2568, 0, 0.5], ["O", "4o", 0.2448, 0.5, 0.5]], "relaxed_in": "r²SCAN+U (U = 1.7 eV on Mn and 2.5 eV on Fe)", "starting_structure": "a calculated one from the Materials Project"}, "ground_state": {"method": "r²SCAN+U", "program": "dft", "energy_above_hull_meV_per_atom": 13}, "notes_on_the_results": {"notes": ["By their coarse meshes of k-points, the list's energies can be several meV off.", "The lowest calculated mixture of competing phases rests on the fitted energy of Fe, with which that metal's compounds are usually off by 0.1 eV for each of its atoms, and seldom by over 0.3. Alloys and other metal-rich compounds of Fe are left out in r²SCAN+U, and one of them might lower the mixture.", "Spins are opposed in all of the Fe–Fe pairs at 4.22 Å and in all of the Mn–Mn pairs at 4.22 Å. The pairs that O bridges at over 140° are Fe–O–Fe at 4.22 Å (180°), all opposed; and Mn–O–Mn at 4.22 Å (180°), all opposed.", "This is the lowest state found from eight collinear starts. The list's distances and energies, per Mn or Fe atom, are from rougher runs with fewer k-points, on the structure relaxed from parallel spins. With the full k-points, and relaxed only where that promised a gain, this state lies 31 meV per Mn or Fe atom below parallel spins. Relaxing this order promised next to no gain, so its structure is the one to which the parallel start relaxed. The list leaves out further states, from −17.7 up.", "The electrons with a U may settle in several states, and this is the lowest that a search found in this cell. A run that starts from free atoms' orbitals, with high parallel spins, ends instead in a metal. That lies 22 meV per atom above the lowest state that a search of the orbitals finds, with both on a starting guess that a learned potential had relaxed and DFT hadn't."]}}